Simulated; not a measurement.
{"formula": "Ba3V2O8", "space_group": "R-3m", "property": "point defect", "of": {"defect": "F on O's site", "site": ["O", "6c", 0, 0, 0.3276]}, "method": {"name": "r²SCAN supercell at one k-point, searched from several starting structures in PBEsol, corrected for its size, and set against HSE06's band edges", "program": "VASP 6.6.1, with our DFT code for the band edges and the permittivity, our DFT code for the search for higher spins, and pydefect 0.10.1 for the correction", "known_error": "Twenty donors' levels were 0.15 eV from measured ones on average, but the seven deeper than 0.1 eV were 0.4 off and the worst 1.4; formation energies were 0.5 eV off for Schottky and Frenkel pairs, nearly all in halides, and a like calculation of neutral oxygen vacancies was 0.8 eV off."}, "notes": ["The remaining notes are on the crystal's structure and ground state.", "In our tests on thirteen oxides of pentavalent V, the gap in r²SCAN was from 13% narrower than the measured one to 30% wider, and more often wider."], "caution": "Some of these results are doubtful; see the notes after them.", "structure": {"cell": {"a": 5.79, "c": 21.344}, "sites": [["Ba", "3a", 0, 0, 0], ["Ba", "6c", 0, 0, 0.2051], ["V", "6c", 0, 0, 0.4072], ["O", "6c", 0, 0, 0.3276], ["O", "18h", 0.161, 0.839, 0.5657]], "relaxed_in": "r²SCAN", "starting_structure": "a measured one from the Crystallography Open Database"}, "values": {"host_band_gap_eV": 5.38, "stable_charges": [1, 0], "further_charges_may_be_stable": true, "transition_levels": [{"charges": "+1/0", "above_valence_band_eV": 3.93, "below_conduction_band_eV": 1.45}], "formation_energy_with_fermi_level_at_valence_band_top_eV": {"+1": -2.73, "0": 1.2}, "formation_energy_with_fermi_level_in_mid_gap_eV": -0.04, "growth_for_these_energies": {"favours_the_defect": "most", "chemical_potentials_from_elements_at_0_K_eV": {"F": -5.45, "O": -4.45}, "in_equilibrium_with": ["solid BaF₂ from the Materials Project", "solid Ba₈V₇O₂₂ from the Materials Project", "solid BaV₁₃O₁₈ from the Materials Project"]}, "unpaired_electrons": {"+1": 0, "0": 1}, "capture_of_a_carrier": {"charge_before": 0, "captures": "hole", "zero_phonon_line_eV": 3.93, "relaxation_energy_eV": 1.26, "mean_phonon_energy_meV": 70, "huang_rhys_factor": 18.0, "classical_barrier_to_nonradiative_capture_eV": 1.41, "emission_peak_if_radiative_eV": 2.67, "emission_width_at_300_K_eV": 0.75}}, "ground_state": {"method": "r²SCAN", "program": "our DFT code", "energy_above_hull_meV_per_atom": 0, "magnetic_order": "none"}, "notes_on_the_results": {"notes": ["Charges from +1 to −1 were calculated, in a supercell of 52 atoms whose images lie 9.8 Å apart. There, at one mean-value k-point, away from Γ, VASP relaxed ten defect structures with PBEsol, and then, with r²SCAN, the best at each charge that the defect held. A relaxation stops, often at its first step in the second functional, once it is predicted to gain under 4 meV more in the first or 8 meV in the second, and that gain is counted. One that runs out of steps may have up to 50 meV left. The size correction (after Kumagai and Oba) uses a static permittivity of 10 to 24 by axis. Of two sites it is on the one that is lowest at a charge of +1, by 0.18 eV in PBEsol. Its other charges were started only there, and on another site its levels may differ.", "Aligned by the mean electrostatic potential, HSE06's valence-band top lies 0.71 eV below r²SCAN's, and its conduction-band bottom 0.54 eV above r²SCAN's, whose gap is 4.14 eV with the supercell's settings. Unless it is said below, a deep level stays put while those edges move, so its depth changes by that edge's shift.", "At a charge of +1, it has 1 V at 1.82 Å and 1 Ba at 2.61 Å, where O had 1 V at 1.70 Å and 1 Ba at 2.62 Å. At a charge of 0, with one unpaired electron and 95% of the atoms' spin on one V, it has 1 V at 1.92 Å and 1 Ba at 2.63 Å, where O had 1 V at 1.70 Å and 1 Ba at 2.62 Å, and lies 0.5 Å off the site. At a charge of −1, with two unpaired electrons and 84% of the atoms' spin on one V, it has 1 V at 1.96 Å and 1 Ba at 2.57 Å, where O had 1 V at 1.70 Å and 1 Ba at 2.62 Å.", "Where a closed shell's last filled and first empty orbitals lay close in energy and were at least partly localised, our DFT code relaxed it in r²SCAN both without spin and as a triplet. For the charge of −1, where they lay 0.05 eV apart, the triplet was then relaxed in VASP too, and there it lies 0.60 eV lower than the closed shell, and so takes its place. No state with opposed spins and no net moment was sought.", "At a charge of 0 the defect can capture a hole from the valence-band top, which frees 3.93 eV. The atoms then move, by 3.9 amu^½ Å in mass-weighted distance, and give 1.26 eV to phonons, so the emission peaks at 2.67 eV. Of that relaxation, 0.40 eV is the correction for the cell's size, mostly for the ions' polarisation beyond it. The motion and its forces are only those within the cell. By the forces that set off that motion, the phonons' mean energy is 70 meV, and so the Huang–Rhys factor is 18. That makes the band 0.70 eV wide at half its height in the cold, and 0.75 eV at 300 K. The two states' parabolas cross 1.4 eV up, which is the classical barrier to capture without light. Any error in HSE06's gap passes into these energies. Stiff modes rule the phonons' mean energy, so the Huang–Rhys factor is a lower bound. The hole is taken from its band's edge, though by this method it first traps itself in this crystal, by 0.68 eV, which would lower the zero-phonon line by as much. In our tests in GaN, this method's emission peaks were 0.15 to 0.9 eV too low.", "At a charge of −1, but for the move of the conduction-band bottom to HSE06's, electrons are bound hardly more deeply than in the perfect crystal, if at all, and may lie on the host. So that charge isn't counted. Whether a charge more negative than 0 is stable isn't known, since that turns on an energy that this method can't give.", "These numbers aren't settled, and are only for information. With the Fermi level at the valence-band top, the formation energy came out at 6.05 eV at a charge of −1. Counted from the valence-band top, the runs put the level (0/−1) at 4.86 eV.", "F₂ and O₂ are taken as no richer than at 1000 K and 1 bar, and all else is at 0 K. With the Fermi level less than 2.73 eV above the valence-band top its energy is below zero, so it would form until it had pushed the Fermi level back.", "Each charge's spin was chosen in PBEsol, unless a triplet was run as above, and at a k-point that splits degenerate levels, so a higher one may be the true one. Only the nearest neighbours are listed, so longer bonds may be left out. In such a compound of V, HSE06's gap may be too wide as well as too narrow, and the levels' depths err with it. The edges' error also passes into the formation energies of charged states, and of those with a shallow or localised carrier."]}, "run_times": {"this_property": ["Our DFT code, r²SCAN single point (13 atoms, 4×4×4 k-mesh): 16 s on 4 vCPUs (Intel Xeon Platinum 8488C).", "Our DFT code, HSE06 single point with band energies (13 atoms, 25 k-points, bands at 3 k-points): 24 s on 16 vCPUs (AMD EPYC).", "Our DFT code, r²SCAN single point with band energies (13 atoms, 108 k-points, bands at 4 k-points): 6 s on 4 vCPUs (AMD EPYC).", "Our DFT code, r²SCAN DFPT Γ-point phonons, permittivity and Born charges with their ground state (13 atoms, 4×4×4 k-mesh, 4×4×4 k-mesh for the density and further k-points of its own for the field's response): 41 s on 4 vCPUs (AMD EPYC 9R45).", "pydefect, finite-size charge corrections, 13 runs: 2 to 3 s each on 4 vCPUs, summing to 29 s.", "Our DFT code, r²SCAN relaxation of a supercell's atoms, to compare its spins, 2 runs (52 atoms, 1 k-point, 7 steps): 4.1 min and 10 min (spin-polarised) on 4 vCPUs (Intel Xeon).", "Its runs, timed or not, include those on the perfect crystal, and any on an element, but not those behind its hull of competing phases."]}}